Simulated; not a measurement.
{"formula": "AgGaGeO4", "space_group": "I-4", "property": "spin–orbit splittings at the band edges", "method": {"name": "r²SCAN with spin–orbit coupling", "program": "dft", "known_error": "In our tests on 11 semiconductors with no atom heavier than tellurium, r²SCAN's split-off energies were typically 5% under the measured ones (in Carrier and Wei, arXiv:cond-mat/0403409), while its gaps are usually too narrow, and its spin splittings have had only one test against measurement (Sakano et al., arXiv:1205.3005)."}, "notes": ["The bands, and so the gap, were made self-consistent with spin–orbit coupling, with no atom moved.", "Coordinates of k are in the reciprocal axes of the conventional cell.", "The remaining notes are on the crystal's structure and ground state.", "r²SCAN puts Cu's and Ag's filled d levels too high, so such a compound's gap is typically 0.8 to 1.5 eV too narrow, and can close."], "structure": {"cell": {"a": 5.148, "c": 7.786}, "sites": [["Ag", "2a", 0, 0, 0], ["Ga", "2b", 0, 0, 0.5], ["Ge", "2c", 0, 0.5, 0.25], ["O", "8g", 0.1525, 0.2603, 0.3738]], "relaxed_in": "r²SCAN", "starting_structure": "a calculated one from the Alexandria database"}, "values": {"r²SCAN_gap_without_the_coupling_eV": 1.62, "r²SCAN_gap_with_the_coupling_eV": 1.56, "valence_top_at": "near k = (0.1, 0.65, 0)", "conduction_bottom_at": "Γ", "valence_spin_splitting_meV": 62, "conduction_spin_splitting_meV": 0, "conduction_spin_splitting_coefficient_α_eV_Å": "under 0.05"}, "ground_state": {"method": "r²SCAN", "program": "dft", "energy_above_hull_meV_per_atom": 67, "magnetic_order": "none"}, "notes_on_the_results": {"notes": ["Without the coupling, neither edge is a threefold level that lies clear of the other bands, so no split-off energy is given.", "Spins at the valence edge: the band's two branches lie 62 meV apart. The edge is a valley away from the k-points at which time reversal makes them meet, so it has no linear coefficient. Of such points the band comes nearest to the edge at the zone-boundary point k = (0.5, 0, 0.5), 49 meV lower, near which its branches part by 2αk, with α of 0.12 eV Å roughly along [1 2 −3], 0.08 roughly along [2 −3 −1], and next to nothing at right angles to both.", "Spins at the conduction edge: the band's two branches lie within 1 meV of each other. Near Γ they have no splitting that is linear in k, or one with a coefficient under 0.05 eV Å. The fit gives about 0.019, which is too small to be resolved here."]}, "run_times": {"this_property": ["r²SCAN+SOC single point with band energies (7 atoms, 5×5×5 k-mesh, with a search for the band edges over many further k-points): 9 s on 16 vCPUs (AMD EPYC)."]}}